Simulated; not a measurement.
{"formula": "BaLa2ZnS5", "space_group": "I4/mcm", "property": "point defect", "of": {"defect": "Mg on La's site"}, "method": {"name": "r²SCAN supercell at one k-point, searched from several starting structures in PBEsol, corrected for its size, and set against HSE06's band edges", "program": "VASP 6.6.1, with our DFT code for the band edges and the permittivity, and pydefect 0.10.1 for the correction", "known_error": "Twenty-four acceptors' levels were 0.26 eV from measured ones on average, and mostly too deep; formation energies were 0.5 eV off for Schottky and Frenkel pairs, nearly all in halides, and a like calculation of neutral oxygen vacancies was 0.8 eV off."}, "notes": ["Charges from +3 to −1 were calculated, in a supercell of 72 atoms whose images lie 11.3 Å apart. There, at one mean-value k-point, away from Γ, VASP relaxed 17 defect structures with PBEsol, and then, with r²SCAN, the best at each charge that the defect held. A relaxation stops, often at its first step in the second functional, once it is predicted to gain under 4 meV more in the first or 8 meV in the second, and that gain is counted. One that runs out of steps may have up to 50 meV left. The size correction (after Kumagai and Oba) uses a static permittivity of 20 to 22 by axis.", "This Mg has no valence electron left to give once the defect's charge is −1, so at +1 the further holes are on the host's atoms. Only the nearest neighbours are listed, so longer bonds may be left out.", "The remaining notes are on the crystal's structure and ground state.", "The gap in r²SCAN is typically 20 to 30% too narrow, by our tests."], "caution": "Some of these results are doubtful; see the notes after them.", "values": {"host_band_gap_eV": 2.33, "stable_charges": [1, -1], "transition_levels": [{"charges": "+1/-1", "above_valence_band_eV": 0.6, "below_conduction_band_eV": 1.74}], "formation_energy_with_fermi_level_at_valence_band_top_eV": {"+3": 0.93, "+1": 0.83, "-1": 2.02}, "formation_energy_with_fermi_level_in_mid_gap_eV": 0.86, "growth_for_these_energies": {"favours_the_defect": "most", "chemical_potentials_from_elements_at_0_K_eV": {"Mg": -3.22, "La": -6.18}, "in_equilibrium_with": ["solid ZnS from the Materials Project", "solid LaS₂ from the Materials Project", "solid MgS from the Materials Project", "solid Ba₂ZnS₃ from the Materials Project"]}}, "structure": {"cell": {"a": 8.009, "c": 13.671}, "sites": [["Ba", "4a", 0, 0, 0.25], ["La", "8h", 0.1632, 0.6632, 0], ["Zn", "4b", 0, 0.5, 0.25], ["S", "4c", 0, 0, 0], ["S", "16l", 0.1495, 0.6495, 0.3633]], "relaxed_in": "r²SCAN", "starting_structure": "a measured one from the Crystallography Open Database"}, "ground_state": {"method": "r²SCAN", "program": "our DFT code", "energy_above_hull_meV_per_atom": 0, "magnetic_order": "none"}, "notes_on_the_results": {"notes": ["Aligned by the mean electrostatic potential, HSE06's valence-band top lies 0.36 eV below r²SCAN's, and its conduction-band bottom 0.13 eV above r²SCAN's, whose gap is 1.84 eV with the supercell's settings. Unless it is said below, a deep level stays put while those edges move, so its depth changes by that edge's shift.", "The level (+1/−1) takes more than one electron at once (negative U), and there the charge 0 lies 0.26 eV higher with its hole self-trapped (and its self-interaction taken out).", "At a charge of −1, it has 5 S at 2.41 to 2.72 Å, where La had 8 S at 2.83 to 3.13 Å (of which 3 S are now 3.69 to 3.96 Å away), and lies 0.8 Å off the site. At a charge of +1, it has 6 S at 2.52 to 3.12 Å, where La had 8 S at 2.83 to 3.13 Å (of which 2 S are now 3.45 to 4.12 Å away), and lies 0.7 Å off the site, and one S atom has moved 1.4 Å off its site, and two S have formed a bond of 2.09 Å.", "At a charge of +3 it or the atoms near it can rearrange, but the best such structure that was found misses being stable by 0.10 eV where it comes nearest: it has 6 S at 2.47 to 2.80 Å, where La had 8 S at 2.83 to 3.13 Å (of which 2 S are now 3.88 to 4.03 Å away), and lies 1.0 Å off the site, and one S atom has moved 1.8 Å towards the defect's site, and two S have formed a bond of 2.03 Å.", "The following capture's numbers are only for information, and aren't settled, since one of its two states is never stable. At a charge of 0 the defect can capture an electron from the conduction-band bottom, which frees 2.00 eV. The atoms then move, by 3.6 amu^½ Å in mass-weighted distance, and give 0.56 eV to phonons, so the emission peaks at 1.44 eV. Of that relaxation, 0.18 eV is the correction for the cell's size, mostly for the ions' polarisation beyond it. The motion and its forces are only those within the cell. By the forces that set off that motion, the phonons' mean energy is 23 meV, and so the Huang–Rhys factor is 24. That makes the band 0.27 eV wide at half its height in the cold, and 0.41 eV at 300 K. The two states' parabolas cross 0.92 eV up, which is the classical barrier to capture without light. Any error in HSE06's gap passes into these energies. This capture is at the level (0/−1), 0.33 eV above the valence-band top and 2.00 eV below the conduction-band bottom. That isn't among the levels above, since the state at a charge of 0 misses being stable by 0.26 eV where it comes nearest. In that state the hole traps itself. 52% of its orbital is on one S, with 20% in all on two more S nearby. The first S's 3 bonds to La, of 2.89 to 2.98 Å, lengthen by 0.08 Å, and its 2 bonds to Ba, of 3.34 Å, lengthen by between 0.05 and 0.18 Å.", "Much of the conduction-band bottom lies on La, whose 4f levels r²SCAN misplaces, so the defect's levels are less sure than usual.", "With the Fermi level at the valence-band top, the formation energy is 1.69 eV at a charge of 0. By these runs that charge is never stable.", "With the Fermi level less than 0.31 eV below the conduction-band bottom its energy is below zero, so it would form until it had pushed the Fermi level back."]}, "run_times": {"this_property": ["Our DFT code, r²SCAN single point (18 atoms, 3×3×3 k-mesh): 11 s on 4 vCPUs (AMD EPYC).", "Our DFT code, HSE06 single point with band energies (18 atoms, 3×3×3 k-mesh, bands at 1 k-point): 1.8 min on 16 vCPUs (AMD EPYC).", "Our DFT code, r²SCAN single point with band energies (18 atoms, 75 k-points, bands at 4 k-points): 19 s on 4 vCPUs (AMD EPYC).", "Our DFT code, r²SCAN DFPT Γ-point phonons, permittivity and Born charges with their ground state (18 atoms, 32 k-points, further k-points of its own for the field's response): 43 s on 16 vCPUs (AMD EPYC).", "pydefect, finite-size charge corrections, 28 runs: 3 to 6 s each on 4 vCPUs (AMD EPYC), summing to 1.8 min.", "Its runs, timed or not, include those on the perfect crystal, and any on an element, but not those behind its hull of competing phases."]}}